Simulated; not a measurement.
{"formula": "Fe2GeO4", "space_group": "Fd-3m", "property": "relaxed structure and ground state", "method": {"name": "vdW-DF3-opt2", "program": "VASP 6.6.1", "in_general": "The crystal is relaxed with density functional theory in VASP, a plane-wave PAW code, using vdW-DF3-opt2, a nonlocal van der Waals functional, with spin. DFT starts from a learned potential's guess (PET-MAD or PET-OMat) where that lies near the starting structure, and from the starting structure too where the guess goes far. A few collinear magnetic orders are tried wherever a moment survives, and the relaxation keeps the starting symmetry unless such an order lowers it. All this is at 0 K, for perfectly ordered crystals, without zero-point energy, spin–orbit coupling or a Hubbard U. VASP gives the energies, forces and stresses, and our own optimiser moves the atoms and the cell, with the stress corrected for the finite cutoff.", "caveats": ["This functional's exchange is a GGA's, which makes a magnetic insulator's gap far too narrow, or closes it. In our test rev-vdW-DF2 gave NiCl₂ 1.0 eV, where HSE06 gave 4.2.", "The ground state's runs didn't search the filling of the open d or f shell, so a state of lower energy, perhaps with a gap, may have been missed."]}, "notes": ["This functional's exchange is a GGA's, which makes a magnetic insulator's gap far too narrow, or closes it. In our test rev-vdW-DF2 gave NiCl₂ 1.0 eV, where HSE06 gave 4.2."], "caution": "Some of these results are doubtful; see the notes after them.", "structure": {"origin_choice": 2, "cell": {"a": 8.388}, "sites": [["Fe", "16c", 0, 0, 0], ["Ge", "8b", 0.375, 0.375, 0.375], ["O", "32e", 0.2515, 0.2515, 0.2515]], "relaxed_in": "vdW-DF3-opt2", "starting_structure": "a measured one from the Crystallography Open Database", "before_relaxation": {"space_group": "Fd-3m", "origin_choice": 2, "cell": {"a": 8.413}, "sites": [["Fe", "16c", 0, 0, 0], ["Ge", "8b", 0.375, 0.375, 0.375], ["O", "32e", 0.2534, 0.2534, 0.2534]]}}, "values": {"volume_Å3_per_atom": 10.54, "density_g_per_cm3": 5.59, "formation_energy_eV_per_atom": -1.4, "band_gap_eV": 0.0, "magnetic_order": "ferromagnetic", "net_spin_moment_μB_per_formula_unit": 8.0, "largest_atomic_spin_moment_μB": 3.39}, "measured": ["Measured at an unlisted temperature: a = 8.413 Å (Welch et al., Mineralogical Magazine, 2001; COD 9009520). The relaxed volume is 0.9% smaller. In the measured cell, the relaxed fractional coordinates put every atom within 0.03 Å of its measured place."], "notes_on_the_results": {"notes": ["Relaxed Fe₂GeO₄: space group Fd-3m, 14 atoms in the primitive cell, 10.54 Å³ per atom, 5.59 g/cm³", "Neighbours: Fe has 6 O at 2.11 Å [FeO₆ octahedron]. Ge has 4 O at 1.79 Å [GeO₄ tetrahedron]. O has 1 Ge at 1.79 Å and 3 Fe at 2.11 Å. The shortest Fe–Fe distance is 2.97 Å, Fe–Ge 3.48 Å and Ge–Ge 3.63 Å.", "Formation energy: −1.400 eV per atom, from ferromagnetic bcc Fe (space group Im-3m), Ge (space group Fd-3m) and O₂ molecules.", "Magnetism: undecided, since the lowest states are too close to rank with confidence. One has opposed spins and no net moment, and the results here are for another, which is ferromagnetic, with a net moment of 8.00 μB per formula unit (μ₀M = 1.264 T). The moments within atomic spheres, whose radii are about 0.4 of each atom's shortest bond and so grow with it, are Fe 3.39, O 0.16 μB.", "This is the lowest state found from six collinear starts. On the structure relaxed from parallel spins, rougher runs with fewer k-points give the states these energies in meV per Fe, by the share of Fe–Fe pairs that are opposed: parallel, 0; 1/4 at 2.97 Å and half at 5.14 Å, +49; 1/3 at 2.97 Å and 2/3 at 5.14 Å, +64; 2/3 at 2.97 Å and 1/3 at 5.14 Å, +127. With each relaxed and with the full k-points, the best other state lies 2.6 meV per Fe higher. The list leaves out further states, from +162 up.", "The Fe ions lie on a symmetry axis with their d level partly filled, and no run started from a Jahn–Teller distortion that alternates from ion to ion. So vdW-DF3-opt2 could have missed a gap that needs such a distortion, or an order of the orbitals or charges.", "Band gap (vdW-DF3-opt2): none, so it is a metal. The density of states at the Fermi level, averaged over about 0.1 eV, is 0.52 per eV per atom. Its spin polarisation is 100%, in favour of the minority spin. It is on the verge of being a half-metal, and isn't counted as one: the majority spin has a gap of 0.80 eV, with the Fermi level within 0.05 eV of its upper edge."]}, "run_times": {"this_calculation": ["VASP, vdW-DF3-opt2 single point, 7 runs (14 atoms): from 40 s (5×5×5 k-mesh, light settings) to 3.2 min (8×8×8 k-mesh, spin-polarised) on 16 vCPUs, summing to 11 min.", "VASP, vdW-DF3-opt2 single point, 4 runs (28 atoms, spin-polarised): from 2.5 min (64 k-points, light settings) to 11 min (256 k-points) on 32 vCPUs, summing to 20 min.", "The learned potential PET-OMat, finite-difference Hessian to precondition DFT's relaxation, 3 runs: from 7 s (14 atoms) to 10 s (28 atoms) on 4 vCPUs (Intel Xeon), summing to 25 s.", "VASP, vdW-DF3-opt2 relaxation, 2 runs (14 atoms, 5×5×5 k-mesh): 4.2 min (7 steps) and 5.6 min (spin-polarised, 4 steps) on 16 vCPUs.", "VASP, vdW-DF3-opt2 relaxation (28 atoms, 64 k-points, spin-polarised, 10 steps): 27 min on 32 vCPUs (AMD EPYC).", "VASP, vdW-DF3-opt2 single point with band energies (14 atoms, 8×8×8 k-mesh, bands at 49 k-points, spin-polarised): 5.4 min on 16 vCPUs (AMD EPYC).", "Together these used 32 vCPU-hours."]}}